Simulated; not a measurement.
{"material": "amorphous Ge₅₀Se₃₁Te₁₉", "family": "selector and phase-change alloys", "design": {"base": "Ge", "second": "Se", "second_percent": 31, "third": "Te", "third_percent": 19, "fourth": null, "fourth_percent": 0}, "nominal_atomic_percent": {"Ge": 50.0, "Se": 31.0, "Te": 19.0}, "method": "One cell of this glass, which learned potentials quenched from the melt and DFT then relaxed. One cell's values scatter about the glass's. The melts were cooled under a load, which was chosen to bring six trial glasses near their measured densities. So fast a quench leaves more disorder than a real glass has, and the composition may really crystallise or unmix. VASP then calculated the cells in r²SCAN+rVV10 at one k-point, without spin. A cell counts as relaxed if no force is over 0.15 eV/Å. A learned potential proposes how the ions follow a strain or a field, and directions in which it slides are pinned. That can leave one cell's modulus a fifth too high. The moduli are Voigt's averages, an upper bound. Neighbours are counted within 0.4 Å of the sum of their covalent radii but not across four-membered rings, and their means are over the atoms. The mean bond length averages each kind of bond's median. The formation energy is from the elements' crystals and molecules, whose runs had their own cutoff and k-meshes, with no correction. The electrons' responses are plain r²SCAN's. The spectrum is of independent electrons on a finer mesh, with the empty bands raised by HSE06's shift. Tauc's line is fitted where α is 100,000 to 400,000 per cm. The index is at 1550 nm, from that spectrum alone. The index leaves out the defects' absorption, below the Tauc gap or under 0.25 eV in r²SCAN. A nearly gapless cell's index can be a fifth from the others'.", "check_against_measurements": {"summary": "Against measurements on chalcogenide films and glasses, this method's mean error, and its root-mean-square error in a change, were: density 3% low and 4% (32 cases, and 1 with no value); Young's modulus 14% low and 20% (32 cases); index 7% high and 11% (18 cases); dielectric constant κ 4% high and 24% (8 cases, and 2 with no value); Tauc gap 22% low and 29% (27 cases). Over amorphous materials of all sorts, they were 1% high and 2% for 50 bond lengths, and 1% high and 13% for 53 coordination numbers. Between like materials the Tauc gap did no better than predicting no change. There were too few cases to judge dielectric constant κ. No formation energy or thermal conductivity was compared.", "properties": {"density": {"bar": "met", "least_change_taken_as_resolved": "10%"}, "Young's modulus": {"bar": "missed, with an error in a change of 20%, against a bar of 13% and 44% for predicting no change", "least_change_taken_as_resolved": "22%"}, "refractive index": {"bar": "missed, with an error in a change of 11%, against a bar of 3.5% and 22% for predicting no change", "least_change_taken_as_resolved": "13%"}, "mean bond length": {"bar": "missed, with an error in a change of 2.7% among films, against a bar of 2% and 22% for predicting no change", "least_change_taken_as_resolved": "4%"}, "mean coordination number": {"bar": "missed, with an error in a change of 13% (15% among films), against a bar of 10% and 69% for predicting no change", "least_change_taken_as_resolved": "17%"}}, "failed": {"Tauc gap, between like materials": "an error in a change of 29%, against a bar of 9% and 24% for predicting no change"}}, "atoms_in_the_cell": {"Ge": 50, "Se": 31, "Te": 19}, "density_g_per_cm3": 5.127, "youngs_modulus_gpa": 32.488, "mean_coordination": 3.0, "mean_bond_length_angstrom": 2.57, "formation_energy_ev_per_atom": -0.044, "static_dielectric_constant": 26.813, "refractive_index": 4.249, "tauc_gap_ev": 0.617, "bulk_modulus_gpa": 22.929, "shear_modulus_gpa": 12.853, "electronic_dielectric_constant": 15.21, "hse06_gap_between_levels_at_gamma_ev": 0.761, "failures": [], "structure_from_the_learned_potential": {"cubic_cell_side_angstrom": 14.076, "positions_angstrom": {"Ge": [[4.624, 6.263, 12.011], [10.98, 11.798, 0.922], [2.461, 0.667, 6.843], [9.971, 13.909, 1.817], [5.986, 3.113, 1.808], [0.261, 4.039, 6.047], [10.314, 10.087, 9.473], [13.111, 0.01, 11.167], [9.966, 13.474, 5.734], [4.704, 0.304, 5.688], [7.369, 13.595, 5.624], [11.016, 8.289, 1.946], [6.684, 6.784, 9.12], [6.37, 11.422, 3.339], [6.662, 4.25, 7.738], [13.673, 4.514, 10.711], [2.35, 7.426, 12.469], [13.885, 1.744, 2.404], [11.476, 2.983, 7.949], [2.26, 9.523, 2.519], [6.739, 14.011, 12.503], [10.95, 11.692, 12.474], [1.909, 12.696, 8.218], [1.891, 12.224, 12.781], [5.519, 9.923, 10.877], [7.578, 0.361, 8.196], [1.711, 2.356, 13.08], [8.94, 12.988, 11.341], [1.647, 5.695, 0.547], [8.018, 6.262, 3.886], [11.466, 6.323, 7.698], [13.275, 5.425, 0.115], [5.928, 9.445, 1.857], [0.577, 9.732, 7.902], [1.468, 6.073, 7.292], [3.375, 8.231, 8.53], [4.52, 3.866, 6.262], [12.32, 10.972, 8.111], [11.264, 6.876, 11.771], [10.845, 0.546, 7.841], [0.424, 13.095, 0.672], [3.602, 10.641, 6.039], [8.793, 8.864, 6.18], [7.231, 7.3, 1.81], [5.304, 2.971, 9.554], [1.286, 5.015, 3.927], [5.256, 3.851, 11.853], [5.049, 10.145, 13.623], [7.392, 1.994, 13.876], [9.648, 4.429, 0.833]], "Se": [[13.143, 11.365, 1.763], [4.268, 12.031, 7.965], [1.8, 4.329, 11.502], [12.749, 7.687, 13.549], [7.08, 11.126, 5.584], [4.23, 2.394, 13.425], [3.048, 9.296, 10.752], [3.212, 5.781, 5.337], [12.97, 0.787, 0.153], [13.574, 2.763, 9.112], [1.985, 3.694, 2.051], [10.157, 4.558, 9.055], [9.776, 1.415, 0.019], [9.487, 0.899, 9.905], [10.161, 9.486, 11.82], [11.95, 3.982, 5.808], [4.234, 6.026, 9.453], [4.342, 8.578, 3.383], [4.553, 2.402, 4.383], [1.569, 0.06, 2.458], [5.774, 9.013, 8.346], [9.268, 7.062, 0.559], [12.097, 4.143, 12.452], [1.133, 11.433, 6.137], [9.482, 10.302, 1.933], [12.801, 13.384, 8.536], [9.571, 7.989, 8.552], [7.636, 3.585, 12.062], [2.712, 9.438, 0.029], [0.637, 1.682, 5.575], [7.935, 2.387, 6.813]], "Te": [[13.306, 6.937, 9.834], [6.832, 7.656, 11.806], [8.118, 11.471, 9.325], [4.692, 12.794, 13.866], [8.358, 3.761, 3.214], [6.622, 7.015, 5.877], [0.669, 7.243, 2.605], [2.942, 2.861, 8.253], [13.431, 11.406, 11.622], [3.975, 12.487, 3.882], [1.729, 0.383, 11.162], [10.332, 7.215, 4.545], [11.957, 4.626, 2.193], [13.956, 7.889, 6.061], [7.422, 13.788, 2.632], [11.103, 11.075, 5.79], [11.228, 0.845, 3.879], [5.549, 0.377, 10.091], [5.392, 5.664, 0.979]]}}, "structure_relaxed_by_dft": {"cubic_cell_side_angstrom": 14.018, "positions_angstrom": {"Ge": [[4.542, 6.126, 11.862], [10.941, 11.792, 1.046], [2.459, 0.605, 6.733], [9.95, 13.956, 1.727], [6.032, 3.135, 1.797], [0.14, 4.055, 6.139], [10.377, 10.19, 9.328], [12.841, 0.257, 11.522], [9.755, 13.493, 5.625], [4.674, 0.277, 5.577], [7.243, 0.142, 6.058], [11.08, 8.395, 1.962], [6.718, 6.871, 9.068], [6.561, 11.485, 3.319], [6.837, 4.182, 7.538], [13.594, 4.578, 10.513], [2.274, 7.24, 12.449], [0.104, 1.874, 2.823], [11.266, 2.97, 7.896], [2.287, 9.513, 2.694], [6.663, 13.879, 12.718], [10.898, 11.486, 12.571], [1.971, 12.517, 8.058], [1.865, 12.216, 12.654], [5.278, 9.886, 11.104], [7.291, 13.642, 8.639], [1.568, 2.689, 13.018], [8.926, 12.912, 11.588], [1.789, 5.551, 0.631], [8.119, 6.165, 3.773], [11.25, 6.292, 7.686], [13.356, 5.33, 0.039], [5.985, 9.452, 1.916], [0.693, 9.661, 7.694], [1.418, 6.086, 7.405], [3.3, 8.119, 8.542], [4.546, 3.853, 6.25], [12.375, 11.07, 7.833], [11.146, 6.843, 11.816], [10.705, 0.521, 7.743], [0.415, 12.955, 0.631], [4.396, 10.543, 5.906], [8.79, 8.839, 5.962], [7.281, 7.308, 1.765], [5.477, 2.635, 9.43], [1.235, 5.099, 4.072], [5.142, 3.711, 11.661], [4.886, 10.14, 13.732], [7.375, 2.036, 13.796], [9.669, 4.524, 0.599]], "Se": [[13.112, 11.27, 1.829], [4.407, 12.253, 7.792], [1.834, 4.434, 11.179], [12.811, 7.618, 13.435], [6.977, 11.124, 5.63], [4.056, 2.519, 13.431], [2.879, 9.151, 10.758], [3.16, 5.829, 5.501], [12.763, 0.512, 0.049], [13.461, 2.815, 8.924], [2.046, 3.647, 2.331], [9.943, 4.526, 9.055], [9.758, 1.467, 13.867], [9.201, 0.74, 9.831], [10.046, 9.374, 11.676], [11.757, 3.97, 5.755], [4.289, 5.935, 9.3], [4.419, 8.529, 3.464], [4.576, 2.408, 4.329], [1.674, 0.089, 2.294], [5.627, 9.006, 8.264], [9.339, 7.16, 0.526], [12.192, 3.994, 12.323], [1.227, 11.313, 5.973], [9.469, 10.341, 2.205], [12.687, 13.414, 8.389], [9.455, 8.141, 8.387], [7.555, 3.481, 11.873], [2.648, 9.336, 0.191], [0.604, 1.714, 5.433], [8.082, 2.439, 6.291]], "Te": [[13.08, 7.018, 9.747], [6.712, 7.635, 11.782], [7.897, 11.247, 9.715], [4.524, 12.772, 14.0], [8.46, 3.709, 2.977], [6.752, 6.636, 5.866], [0.708, 7.195, 2.553], [3.004, 2.719, 8.202], [13.25, 11.514, 11.484], [4.088, 12.412, 3.773], [1.538, 0.555, 11.271], [10.446, 7.145, 4.395], [11.939, 4.491, 2.021], [13.833, 7.762, 5.988], [7.409, 13.828, 2.445], [10.895, 11.068, 5.642], [11.207, 0.839, 3.846], [5.322, 0.091, 10.416], [5.44, 5.673, 0.928]]}}, "run_times": ["melt and quench on a learned NEP in LAMMPS, and an anneal on PET-MAD-S 1.6, 6 runs (100 atoms): 806 to 1,210 s each on 4 vCPUs (AMD EPYC, Intel Xeon).", "r²SCAN+rVV10 relaxation in VASP, 6 runs (100 atoms): 446 to 2,370 s each on 16 vCPUs (AMD EPYC, Intel Xeon).", "r²SCAN response to a field in VASP, 3 runs (100 atoms): 1,545 to 2,605 s each on 16 vCPUs (AMD EPYC).", "r²SCAN+rVV10 force constants in VASP, 3 runs (100 atoms): 619 to 684 s each on 16 vCPUs (AMD EPYC, Intel Xeon).", "r²SCAN+rVV10 elastic constants in VASP, 6 runs (100 atoms): 684 to 1,253 s each on 16 vCPUs (AMD EPYC, Intel Xeon).", "HSE06 levels in VASP, 4 runs (100 atoms): 108 to 188 s each on 16 vCPUs (AMD EPYC, Intel Xeon).", "r²SCAN optical spectrum in VASP, 4 runs (100 atoms): 283 to 573 s each on 16 vCPUs (AMD EPYC, Intel Xeon).", "r²SCAN response to a field in VASP, with no result: 106 s on 16 vCPUs (AMD EPYC)."]}